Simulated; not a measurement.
{"formula": "Zr2Co3", "space_group": "Cmce", "property": "electric field gradients and quadrupole couplings", "method": {"name": "r²SCAN", "program": "dft", "known_error": "In our tests on 74 crystals, none a known magnet or with a U, 83 quadrupole couplings lay typically 10% from the measured ones, but small ones can be far off, and in four salts with nearly degenerate d orbitals Fe's Mössbauer splittings were mostly 1.6 to 3 times too large."}, "notes": ["The gradients are for atoms at rest. Vzz is the tensor's principal value of largest size. A coupling is the size of eQVzz/h, for the isotope's tabulated quadrupole moment Q (Stone, IAEA, INDC(NDS)-0833, 2021). A site's number counts its element's sites in the structure's order.", "The gradients are those of the magnetic state, whose order, uneven filling of the orbitals or slight distortion can give a site a gradient or an asymmetry that the structure's symmetry forbids. Where it makes a site's atoms differ, the largest is given. An NQR line leaves out the hyperfine field of that order, which would split it.", "The remaining notes are on the crystal's structure and ground state.", "r²SCAN puts the magnetic metals Cr, Fe and Co too low in energy beside many of their compounds, so one that has been made can seem unstable, most of all where that element is among its competing phases.", "r²SCAN can give a metal moments that are too large, or that the real one lacks, and can choose the wrong order."], "caution": "Some of these results are doubtful; see the notes after them.", "values": {"sites": {"Zr": {"Vzz_1e21_V_per_m2": -2.21, "asymmetry": 0.65, "isotope": "91Zr", "quadrupole_coupling_size_MHz": 9.42, "highest_NQR_line_MHz": 2.64}, "Co1": {"Vzz_1e21_V_per_m2": 2.05, "asymmetry": 0.36, "Vzz_axis": "at 86° to its shortest bond (to Co)", "isotope": "59Co", "quadrupole_coupling_size_MHz": 20.8, "highest_NQR_line_MHz": 4.4}, "Co2": {"Vzz_1e21_V_per_m2": -3.86, "asymmetry": 0.64, "Vzz_axis": "at 41° to its shortest bond (to Co)", "isotope": "59Co", "quadrupole_coupling_size_MHz": 39.2, "highest_NQR_line_MHz": 8.02}}}, "structure": {"cell": {"a": 5.095, "b": 8.868, "c": 6.786}, "sites": [["Zr", "8f", 0, 0.1618, 0.4041], ["Co", "4a", 0, 0, 0], ["Co", "8e", 0.25, 0.3936, 0.25]], "relaxed_in": "r²SCAN", "starting_structure": "a calculated one from the Alexandria database"}, "ground_state": {"method": "r²SCAN", "program": "dft", "energy_above_hull_meV_per_atom": 84, "magnetic_order": "antiferromagnetic"}, "notes_on_the_results": {"notes": ["By Löwdin's projections, Co1's d orbitals hold 7.72 electrons, and dxy + dx²−y² − (dxz + dyz)/2 − dz² is −0.13, with z along the axis of Vzz; Co2's d orbitals hold 7.87 electrons, and dxy + dx²−y² − (dxz + dyz)/2 − dz² is +0.05, with z along the axis of Vzz. These counts move charge from anions to cations, so they compare only between sites with like neighbours, and to about 0.03 electron. A positive imbalance makes Vzz more positive, but uneven p orbitals, which aren't counted, often outweigh it.", "At Zr, a coarser mesh of k-points may change the gradient by up to a quarter, or by 0.04 × 10²¹ V/m² where it is small."]}, "run_times": {"this_property": ["r²SCAN single point with electric field gradients, 2 runs (20 atoms, spin-polarised): 67 s (280 k-points) and 3.1 min (630 k-points) on 16 vCPUs (AMD EPYC).", "r²SCAN single point (20 atoms, 280 k-points, spin-polarised): 1.8 min on 16 vCPUs (AMD EPYC).", "Together these used 97 vCPU-minutes."]}}